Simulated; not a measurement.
{"property": "how strain changes a point defect's energies", "host": "fcc Rh", "formula": "Rh", "defect": "Sb on a site of Rh", "symbol": "Sb_Rh", "method": "Plane-wave PAW DFT, in a supercell of 108 sites with 6×6×6 k-points, Methfessel–Paxton smearing of 0.2 eV and the defect's own symmetry, at 0 K and without vibrations, dispersion or spin–orbit coupling. It started on that site and was rattled and relaxed, and no other site was searched. PBEsol relaxed the atoms to 0.005 eV/Å without strain, and to 0.01 at each strain of the series. r²SCAN and RPBE each moved the atoms again, without strain. Each method has its own lattice and elastic constants, and its cutoff's middle is 390 eV in PBEsol, 450 eV in r²SCAN and 390 eV in RPBE. Each relaxed cell was searched for lower electronic states of that symmetry. A strained one starts from the unstrained structure and magnetic order, so another form may come lower under strain. Dipoles come from the stress less the perfect supercell's, averaged over the defect's own symmetry.", "known_error": "On about 4×4×4 k-points the main method (PBEsol, or RPBE in Fe, Co and Ni) missed 63 measured volumes of solutes and vacancies in elemental metals by just over 25% of their mean size on average, with every clear sign right, which narrowly fails a mark that was set beforehand. It was worst in iron and for both vacancies that were checked, whose contractions came out about twice the measured ones. No compound was checked. The series' departures from straight lines depend on the k-mesh, and are unsure.", "definitions": "Strain and stress are positive in tension. The conventional cell's a lies along x and its b in the plane of x and y, and tensors are listed as xx, yy, zz, yz, xz and xy. The elastic dipole is minus the formation energy's slope in the strain, with the atoms' chemical potentials fixed. The relaxation volume is that energy's slope in the pressure, where 1 Å³ is 6.24 meV/GPa. It's the crystal's change of volume at a fixed number of sites. An atom's listed neighbours are only its nearest, and may leave out bonds that are over about a tenth longer. Under biaxial strain the crystal is a film on the named plane with a free face, and under uniaxial stress a bar along the named direction with free sides, both by linear elasticity.", "notes": [], "host_crystal": {"space_group": "Fm-3m", "a_b_c_Å": {"PBEsol": [3.78, 3.78, 3.78], "r²SCAN": [3.8, 3.8, 3.8], "RPBE": [3.853, 3.853, 3.853]}, "volume_per_atom_Å3": {"PBEsol": 13.5, "r²SCAN": 13.72, "RPBE": 14.3}, "bulk_modulus_GPa": {"PBEsol": 296, "r²SCAN": 282, "RPBE": 239}, "elastic_constants_in_PBEsol_GPa": {"C11": 473, "C12": 208, "C44": 214}}, "structure_in_PBEsol": {"point_group_within_0.04_Å": "m-3m", "in_words": "One Sb has 12 Rh at 2.71 Å, and lies on a site of Rh, which in the perfect crystal has 12 neighbours at a mean 2.67 Å.", "nearest_atoms_Å": ["Sb 0.00 0.00 0.00", "Rh 1.92 1.92 0.00", "Rh 1.92 0.00 1.92", "Rh 1.92 0.00 -1.92", "Rh -1.92 1.92 0.00", "Rh -1.92 -1.92 0.00", "Rh 0.00 -1.92 -1.92", "Rh -1.92 0.00 1.92", "Rh 0.00 1.92 1.92", "Rh 0.00 -1.92 1.92", "Rh 1.92 -1.92 0.00", "Rh -1.92 0.00 -1.92", "Rh 0.00 1.92 -1.92"]}, "Bader_charges_and_volumes_in_PBEsol": "Sb +0.77 e and 14.2 Å³", "elastic_dipole_eV": {"PBEsol": [10.1, 10.1, 10.1, 0.0, 0.0, 0.0], "r²SCAN": [9.7, 9.7, 9.7, 0.0, 0.0, 0.0], "RPBE": [8.7, 8.7, 8.7, 0.0, 0.0, 0.0]}, "relaxation_volume_Å3": {"PBEsol": 5.4, "r²SCAN": 5.5, "RPBE": 5.8}, "slopes_of_the_formation_energy": {"meV_per_%_of_biaxial_strain": {"(1 1 1)": {"PBEsol": -148, "r²SCAN": -141, "RPBE": -129}}, "meV_per_%_of_strain_under_uniaxial_stress": {"[1 0 0]": {"PBEsol": -39, "r²SCAN": -37, "RPBE": -35}}}, "agreement_of_the_methods": "Each of the defect's volumes and slopes has 3 methods. Of the 3 that aren't close to zero, they agree on every sign, and their range is a median 11% of the largest size.", "series_in_PBEsol": {"hydrostatic_pressure": {"volume_change_%": [-1.5, 0.0, 1.5], "pressure_GPa": [4.63, 0.0, -4.26], "defect": {"change_in_formation_energy_meV": [153, 0, -149], "mean_distance_from_Sb_to_its_12_nearest_Rh_Å": [2.698, 2.713, 2.728]}}, "biaxial_strain_on_(1 1 1)": {"strain_%": [-2.0, -1.0, 0.0, 1.0, 2.0], "stress_GPa": [-14.8, -6.96, 0.0, 6.14, 11.53], "volume_change_per_unit_strain": 1.47, "defect": {"change_in_formation_energy_meV": [292, 147, 0, -150, -304], "mean_distance_from_Sb_to_its_12_nearest_Rh_Å": [2.686, 2.699, 2.713, 2.729, 2.745]}}, "uniaxial_stress_along_[1 0 0]": {"strain_%": [-1.0, 0.0, 1.0], "stress_GPa": [-3.49, 0.0, 3.43], "volume_change_per_unit_strain": 0.39, "defect": {"change_in_formation_energy_meV": [37, 0, -41], "mean_distance_from_Sb_to_its_12_nearest_Rh_Å": [2.709, 2.713, 2.717]}}}, "run_times": ["PBEsol relaxation, in the DFT code (108 atoms): 69 s on 32 vCPUs (Intel Xeon).", "PBEsol relaxation and search for lower states of the perfect supercell, in the DFT code (108 atoms): 90 s on 32 vCPUs (AMD EPYC).", "PBEsol relaxation and search for lower states, in the DFT code (108 atoms): 240 s on 32 vCPUs (Intel Xeon).", "PBEsol relaxations and searches for lower states under strain of the perfect supercell, in the DFT code, 3 runs (108 atoms): 235 to 547 s each on 32 vCPUs (AMD EPYC).", "PBEsol relaxations and searches for lower states under strain, in the DFT code, 3 runs (108 atoms): 475 to 2,148 s each on 32 vCPUs (AMD EPYC, Intel Xeon).", "r²SCAN relaxation and search for lower states of the perfect supercell, in the DFT code (108 atoms): 166 s on 32 vCPUs (AMD EPYC).", "r²SCAN relaxation and search for lower states, in the DFT code (108 atoms): 404 s on 32 vCPUs (AMD EPYC).", "RPBE relaxation and search for lower states of the perfect supercell, in the DFT code (108 atoms): 82 s on 32 vCPUs (AMD EPYC).", "RPBE relaxation and search for lower states, in the DFT code (108 atoms): 312 s on 32 vCPUs (AMD EPYC)."]}